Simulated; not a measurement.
{"formula": "Hf3ZrMn2", "space_group": "P4/mmm", "property": "optical response and colour of a metal", "method": {"name": "r²SCAN", "program": "dft", "known_error": "In our tests on 21 metals, its reflectance near 633 nm missed the measured one by 4 percentage points in the median, but by 19 to 28 in copper, TiN and AuAl₂, and in an earlier test by 38 in VN."}, "notes": ["The spectrum is that of independent particles, without local fields or spin–orbit coupling. The free electrons' damping isn't calculated, but taken as 0.1 eV. The transitions between bands are smeared by 0.1 eV, and their lifetimes, which would smooth peaks and dips, are left out.", "A reflectance is a flat surface's at normal incidence, and the colour is that of its mirror reflection in daylight. They and ε are means over polarisations. The film is free-standing and has that mean ε, and the sunlight is AM1.5G. The sphere is far smaller than the wavelength, and a value for a range is a mean over photon energy.", "These are the figures of the magnetic order that is given, and can change much with that order. The plasma energy and colour can be far off if the moments are false.", "The lowest plasmon is taken as the first energy at which ε₁ rises through zero with an ε₂ under 2, or under 5 if that zero is sharp. The strongest peak of energy loss can lie far higher. Over 8 eV ε₁ often grazes zero, so the plasmon can be many eV wide, and another zero could have counted. Its energy hasn't been tested against measurement.", "The remaining notes are on the crystal's structure and ground state.", "r²SCAN can give a metal moments that are too large, or that the real one lacks, and can choose the wrong order.", "r²SCAN's large moments on Mn made several metals' volumes over 5% too large in our tests."], "caution": "The crystal's structure or ground state is in some doubt; see the notes after the results.", "values": {"unscreened_plasma_energy_of_free_electrons_eV": 3.11, "least_unscreened_plasma_energy_over_polarisations_eV": 2.34, "polarisation_of_plasmon_and_onset": "across c", "lowest_plasmon_eV": 16.9, "interband_onset_eV": null, "reflectance_percent": {"450 nm": 52, "550 nm": 55, "633 nm": 59, "650 nm": 60}, "permittivity_at_633_nm": {"ε1": -5.3, "ε2": 19}, "interband_ε2": {"0.5 eV": 76, "0.75 eV": 57, "1 eV": 45, "1.25 eV": 42, "1.5 eV": 27, "2 eV": 19, "3 eV": 12, "5 eV": 8.8}, "plasmonic_quality_−ε1/ε2_at_633_nm": 0.27, "colour_CIELAB": {"L*": 79, "a*": 2, "b*": 4, "C*": 5}, "sunlight_absorbed_by_an_opaque_piece_percent": 39, "daylight_through_a_10_nm_film_percent": 26, "width_of_hyperbolic_range_eV": 0.0, "absorption_of_a_small_sphere_in_water_um2_per_um3": {"400 to 700 nm": 17, "700 to 1350 nm": 4.5}, "mean_interband_ε2_from_800_to_2500_nm": 48}, "structure": {"cell": {"a": 3.108, "c": 12.236}, "sites": [["Hf", "1a", 0, 0, 0], ["Hf", "2g", 0, 0, 0.3108], ["Zr", "1d", 0.5, 0.5, 0.5], ["Mn", "2h", 0.5, 0.5, 0.1535]], "relaxed_in": "r²SCAN", "starting_structure": "a calculated one from the Alexandria database"}, "ground_state": {"method": "r²SCAN", "program": "dft", "energy_above_hull_meV_per_atom": 114, "magnetic_order": "antiferromagnetic"}, "notes_on_the_results": {"notes": ["The free electrons' plasma energy is 3.11 eV (3.4 across c and 2.3 along c). The plasmon is given for light polarised across c, where the crystal conducts best. That polarisation's ε₁ first rises through zero at 2.95 eV, but with an ε₂ of 12 that is too damped to count as a plasmon. The lowest zero that is sharp, or has little loss, is the plasmon at 16.90 eV.", "For light polarised across c, the ε₂ of the transitions between bands is already over 1 at 0.3 eV, the lowest energy that is looked at, so no onset is given. A clear window, in which it stays under 1 just above the plasmon, is looked for only where the plasmon lies under 5 eV.", "At 633 nm, depending on the polarisation, it reflects 57% across c and 62% along c, a contrast of 5 points.", "The absorption of a small sphere of it in water has no strong, clear peak between 0.5 and 5 eV, but rises to 59 μm² per μm³ by 5 eV. The sphere's plasmon needs ε₁ near −3.5 and a small ε₂.", "From 0.3 eV, the lowest energy that is looked at, to 1.17 eV, ε₁ is negative for one polarisation and positive for another, and that is the widest of several such stretches. But to count as hyperbolic it has to be larger in size than ε₂ in both, and no such range is 0.05 eV wide. Within that stretch it comes nearest at 0.56 eV, where ε is −21 + 78i across c and 19 + 76i along c.", "The remaining notes are on the crystal's structure and ground state.", "Against the structure on which the magnetic orders were first compared, the lowest one's relaxation strains the crystal by up to 5.8% and shifts atoms by up to 0.05 Å."]}, "run_times": {"this_property": ["r²SCAN single point with independent-particle optics (6 atoms, 726 k-points, 363-point k-mesh for the optics, 127 bands, k·p interpolation between the k-points, spin-polarised): 3.2 min on 4 vCPUs (AMD EPYC)."]}}